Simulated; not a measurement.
{"formula": "Ir2Si", "space_group": "Pnma", "property": "surface energy and work function", "of": {"face": "(1 0 0)", "termination": "Si, with Ir at 0.24 Å beneath it as cut"}, "method": {"name": "r²SCAN on a slab", "program": "dft", "known_error": "In our r²SCAN tests, work functions were 0.2 eV too low on average and up to 0.7 (37 faces of 16 crystals), and five elements' mean surface energies within 21% of measurement; compounds' are untested."}, "notes": ["The surface stress is rough: in our test on one face of a metal, it went from 0.8 to 1.9 N/m with the mesh and the thickness.", "The cut breaks 39.3 Ir–Si (2.41 to 2.89 Å) and 26.2 Ir–Ir (2.75 to 2.84 Å) bonds per nm², for the two new faces together.", "The slab is bare and stoichiometric. A learned potential (PET-OMat) chose its cut and starting positions, from which r²SCAN relaxed it. A reconstruction may have been missed, and no other thickness was tried.", "The values leave out spin–orbit coupling.", "The remaining notes are on the crystal's structure and ground state.", "A real form can lie above another if it is made at high pressure or temperature. DFT can also misrank two forms, as r²SCAN puts rutile above anatase, and hcp Co above bcc."], "caution": "The crystal's structure or ground state is in some doubt; see the notes after the results.", "structure": {"cell": {"a": 5.281, "b": 3.985, "c": 7.669}, "sites": [["Ir", "4c", 0.0232, 0.25, 0.2], ["Ir", "4c", 0.1603, 0.25, 0.574], ["Si", "4c", 0.2064, 0.25, 0.8989]], "relaxed_in": "r²SCAN", "starting_structure": "a calculated one from the Materials Project", "slab": {"atoms": 24, "thickness_A": 10.6, "surface_cell": {"a": 3.99, "b": 7.67, "gamma": 90.0}}}, "values": {"surface_energy_J_per_m2": 2.55, "work_function_eV": 4.94, "tensile_surface_stress_averaged_over_directions_N_per_m": 2.1, "outer_atoms_move_out_from_slab_middle_A": {"Si": -0.32}}, "ground_state": {"method": "r²SCAN", "program": "dft", "energy_above_hull_meV_per_atom": 75, "magnetic_order": "none"}, "notes_on_the_results": {"notes": ["Another cut of this face gives 2.55 J/m².", "The remaining notes are on the crystal's structure and ground state.", "Another structure of this formula, one from Alexandria in space group Fm-3m, lies 43 meV per atom below the crystal."]}, "run_times": {"this_property": ["The learned potential PET-OMat, first guess at the structure, which DFT may not use (12 atoms): 11 s on 4 vCPUs (Intel Xeon).", "The learned potential PET-OMat, screening and relaxations of candidate slabs, 4 runs (at most 112 atoms): from 36 s (1 face) to 3.5 min (14 faces) on 16 vCPUs, summing to 5.6 min.", "r²SCAN relaxation in a fixed cell, 5 runs (cell with vacuum): from 2.4 min (24 atoms, 70 k-points, 5 steps) to 5.6 min (36 atoms, 40 k-points, 7 steps) on 16 vCPUs, summing to 21 min.", "r²SCAN single point, 8 runs: from 12 s (12 atoms, 1,386 k-points) to 1.9 min (36 atoms, 84 k-points, cell with vacuum) on 16 vCPUs, summing to 6.4 min.", "Together these used 8.8 vCPU-hours.", "These runs were for 5 cuts of its faces together."]}}